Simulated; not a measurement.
{"property": "binding of a point defect to a dislocation", "host": "SiC", "host_structure": "zinc-blende", "dislocation": "30° Shockley partial", "burgers_vector": "1/6⟨112⟩, 1.78 Å long", "line": "⟨110⟩", "glide_plane": "{111}", "core": "Si core", "form": "glide set, with its core atoms paired along the line", "defect": "Cr in place of Si", "series": ["Substitutes for Si, and its vacancy, at the 30° Shockley partial (Si core) in 3C-SiC, by defect", "Cr in place of Si at the dislocations of 3C-SiC, by dislocation"], "definition": "The defect's energy in the perfect crystal less that at its best place found at the core, each over the same cell without it, so that a positive value means attraction. The defect is defined by the atoms added and removed, and may take any shape. The main value has the Fermi level at the middle of each method's own gap, and on each side the charge that HSE06 makes stable there, among those found. The cores' own bands keep their filling.", "cell": "A periodic cell of 576 atoms, 12.3 Å long along the line, has two straight dislocations of opposite sign, joined by a ribbon of intrinsic stacking fault. Each lies 15 Å from the nearest other, and the cell was strained to cancel its mean stress, except along the line. The two cores are chemically unlike. One dislocation takes the defect.", "method": "Plane-wave PAW DFT in our DFT code, at 0 K, with no vibrations or spin–orbit coupling. Every run has a cutoff of 330 eV (the middle of its fade, and below the program's default for many elements) and Gaussian smearing of 0.01 eV. r²SCAN relaxed the structures, at its own lattice. The values in HSE06 and a dielectric-dependent r²SCAN hybrid (15.3% exact exchange, which is 1/ε∞ in r²SCAN) are single points on those. Each supercell's energy follows our DFT code's search for lower electronic states, magnetic ones included. The reference is a perfect supercell of 576 atoms with the same length along the line. Forces are under 0.02 eV/Å, at the k-point (¼, ¼, ¼). Charged cells have Kumagai and Oba's correction, with r²SCAN's static permittivity (a mean of 9.8), and the two cells are aligned by the potential at the atoms farthest from the cores. A charge counts only where our own test finds its carriers bound to the defect, and not spread through the cell or along a core. A carrier that only a hybrid's own relaxation would trap is missed.", "search": "At the core the learned potential PET-OMat made 62 relaxations, from unlike sites and from random leaps. At each charge of the main search another learned potential relaxed 40 starts. DFT relaxed 25 structures: the lowest of those and some sites picked for their strain or bonding, and at other charges its own lowest and some with a bond opened. The perfect crystal was searched likewise, with 4 in DFT.", "known_errors": "This kind of calculation missed its small check against measurements. In Si, r²SCAN binds neutral O 44% and neutral B 90% more strongly than measured, and neutral Au 53% more weakly, though measurements average over sites. A weaker check of sites, mostly against images of nitride alloys, passed with 9 of 10: in eight cases in GaN, AlN and diamond (four from one experiment) r²SCAN puts the solute on the observed side of the core, as its size alone would, and in GaN it picks the dislocation that gathers more Al, but not the one that gathers more Mg. Binding energies in other hosts, and the charge levels, are unchecked. In 15 repeats, a cell with 1.8 times the atoms changed r²SCAN's binding by 0.025 eV (3%) on average, and by up to 0.08 eV (20%) for a charged dopant in GaAs. In 5, a longer line changed it by 0.016 eV (1%) on average. In 29 random cases, two searches from different seeds, one twice as wide and neither with exchanges of atoms, gave main values within 0.05 eV in 25. For a vacancy and an interstitial in SiC they differed by 0.6 and 0.7 eV (19 and 66%). In 6 cases the energy at some charge differed by over 0.1 eV, so the other charges and the levels are less sure. On 67 bindings in 14 semiconductors, r²SCAN in VASP differed by 0.024 eV (2%) on average, and at most by 0.18 eV (43%), for Cu in InP. That leaves out five in which VASP ended in another spin state, and those in which it gave no value. In 58 tests of r²SCAN, PBEsol and RPBE on small cells, these settings gave forces within 0.5% of those at 600 eV with the default cores.", "charge": {"at_the_core": 1, "in_the_perfect_crystal": 0}, "binding_energy_eV": {"r²SCAN": 0.07, "HSE06": 0.45, "dielectric-dependent r²SCAN hybrid": 0.33}, "agreement": "All find attraction. They span 0.38 eV, or 134% of their mean size.", "by_charge": {"+2": {"r²SCAN at the core": "4 C at 1.95–2.07 Å, 2.0 μB, but not stable while the clean core is neutral, so the core itself may hold these carriers", "r²SCAN in the perfect crystal": "4 C at 1.86 Å, 0.0 μB, and metastable, as freeing carriers to a band gains 0.33 eV"}, "+1": {"r²SCAN at the core": "3 C at 1.93–1.94 Å, 3.0 μB", "r²SCAN in the perfect crystal": "4 C at 1.90 Å, 1.0 μB", "binding_eV": {"r²SCAN": 0.86, "HSE06": 1.44}}, "0": {"r²SCAN at the core": "4 C at 1.96–2.02 Å, 2.0 μB", "r²SCAN in the perfect crystal": "4 C at 1.95 Å, 2.0 μB", "binding_eV": {"r²SCAN": 0.43, "HSE06": 0.39}}, "−1": {"r²SCAN at the core": "4 C at 2.02–2.06 Å, 3.0 μB", "r²SCAN in the perfect crystal": "not calculated"}, "−2": {"r²SCAN at the core": "leaves electrons in a band", "r²SCAN in the perfect crystal": "leaves electrons in a band"}}, "charge_levels": {"about": "Transitions between the charges that count, in eV above the perfect crystal's valence edge, so with no shallow, hydrogen-like ones. HSE06 has only the charges that r²SCAN makes stable, or nearly so, in or near its gap, at the core or in the crystal. The core's are given only within the window in which the clean core stays neutral, as judged by the clean array's bands and by opening a bond to trap two carriers.", "r²SCAN": {"crystal's_gap": 1.72, "in_the_perfect_crystal": {"+1/0": 0.07}, "window": [0.49, 1.72], "at_the_core": "none found", "binding_eV_with_the_Fermi_level_at_the_window's_ends": [0.44, 0.44]}, "HSE06": {"crystal's_gap": 2.23, "in_the_perfect_crystal": {"+1/0": 0.12}, "window": [0.77, 2.23], "at_the_core": {"+1/0": 1.17, "0/−1": 1.79}, "binding_eV_with_the_Fermi_level_at_the_window's_ends": [0.79, 0.83]}}, "by_place": {"about": "r²SCAN's binding at each unlike place that it relaxed, with the charge 0 there and in the perfect crystal.", "columns": ["x from the core's middle (Å)", "y", "the clean site's volume (% over the crystal's)", "nearest atoms", "binding (eV)"], "rows": [[2.5, 0.4, -2.1, "4 C at 1.96–2.02 Å", 0.43], [1.4, -2.1, 5.8, "4 C at 1.97–2.01 Å", 0.34], [0.1, 0.6, 11.9, "3 C at 1.90–1.94 Å", 0.25], [0.1, 0.6, 11.1, "3 C at 1.90–1.94 Å", 0.23], [-0.7, 2.9, -4.6, "4 C at 1.92–1.96 Å", 0.17], [-7.9, 7.9, 0.1, "4 C at 1.94–1.95 Å", 0.0, "between the dislocations"]]}, "structures_in_r²SCAN": {"about": "Of the main states. Atoms are given in Å from the guest, with z along the line, and at the core y normal to {111}. The crystal's nearest neighbours are 1.89 Å apart. A Löwdin charge depends on its basis, and suits only a comparison of the two places.", "clean_core": {"period_ang": 6.16, "in_6.16_ang_of_line": {"rings_of_3_4_5_or_7_atoms": {"5": 3}, "atoms_without_their_four_usual_neighbours": {"Si bonded to 3 C and 1 Si": 2}}, "shortest_and_longest_bonds_ang": {"Si–C": [1.84, 2.0], "Si–Si": [2.37, 2.37]}, "least_and_greatest_bond_angle_deg": [91, 124]}, "at_the_core": {"ang_from_the_core's_middle": 0.6, "side": "the extra half-plane's (compressed)", "clean_site's_Voronoi_volume_percent_over_the_crystal's": 11.9, "clean_site's_neighbours": {"C": 3, "Si": 1}, "electron's_potential_energy_at_the_clean_site_over_the_far_atoms'_eV": 0.42, "nearest_atoms": "3 C at 1.93–1.94 Å", "ang_off_its_site": 0.68, "host_atoms_that_moved_over_0.3_bonds": 0, "Lowdin_charge_e": 1.0, "moment_added_to_the_cell_muB": 3.0, "guest's_Hirshfeld_moment_muB": 2.72, "charge_correction_eV": 0.11, "atoms": ["Cr 0.00 0.00 0.00", "C 0.06 1.90 0.35", "C 1.75 -0.82 -0.03", "C -1.62 -0.80 0.70", "Si -2.47 -0.14 -0.93", "Si -0.81 2.45 -1.18", "C -1.49 -0.76 -2.43", "Si 2.56 -0.15 1.53", "Si 2.62 -0.16 -1.53", "Si 1.84 2.41 0.21", "Si 1.48 -2.68 -0.29", "Si 0.08 0.04 -3.11", "Si -1.36 -2.66 0.90", "Si -0.83 2.43 1.90", "C -2.55 1.74 -1.04", "C 0.08 1.86 -2.73", "Si -2.49 -0.13 2.17", "C -0.38 -3.24 -0.57", "Si 0.03 0.02 3.32"]}, "in_the_perfect_crystal": {"nearest_atoms": "4 C at 1.95 Å", "ang_off_its_site": 0.0, "host_atoms_that_moved_over_0.3_bonds": 0, "Lowdin_charge_e": 1.1, "moment_added_to_the_cell_muB": 2.0, "guest's_Hirshfeld_moment_muB": 1.93, "relaxation_volume_from_the_cell's_pressure_ang3": 2.9, "atoms": ["Cr 0.00 0.00 0.00", "C 0.92 -0.65 -1.59", "C 0.92 -0.65 1.59", "C -1.84 -0.65 0.00", "C 0.00 1.95 0.00", "Si 0.00 0.00 3.09", "Si 0.00 0.00 -3.09", "Si -2.68 0.00 -1.55", "Si -1.78 -2.53 0.00", "Si -2.68 0.00 1.55", "Si -0.89 2.52 -1.55", "Si -0.89 2.52 1.55", "Si 0.89 -2.53 1.54", "Si 0.89 -2.53 -1.54", "Si 1.79 2.52 0.00", "Si 2.68 0.00 1.54", "Si 2.68 0.00 -1.54"]}}, "run_times": ["r²SCAN relaxation of the host alone in the dipole's cell, with a search for lower electronic states, in our DFT code (576 atoms): 290 s on 16 vCPUs (AMD EPYC).", "a search of a defect's sites and shapes, with the learned potential PET-OMat, 2 runs (576 atoms): 179 to 193 s each on 16 vCPUs (AMD EPYC).", "r²SCAN relaxation of the defect in the dipole's cell, with a search for lower electronic states, in our DFT code, 25 runs (576 atoms): 29 to 161 s each on one H100.", "relaxations with a learned potential, and not DFT, 9 runs (576 atoms): 4 to 12 s each on one shared H100.", "r²SCAN relaxation of the host after the guest has left, in the dipole's cell, with a search for lower electronic states, in our DFT code, 3 runs (576 atoms): 18 to 20 s each on one H100.", "HSE06 single point of the defect in the dipole's cell, with a search for lower electronic states, in our DFT code, 4 runs (576 atoms): 63 to 78 s each on one H100.", "HSE06 single point of the host alone in the dipole's cell, with a search for lower electronic states, in our DFT code (576 atoms): 27 s on one H200.", "r²SCAN relaxation of carriers that the clean core traps, in the dipole's cell, with a search for lower electronic states, in our DFT code, 2 runs (576 atoms): 298 to 303 s each on 16 vCPUs (AMD EPYC).", "HSE06 single point of carriers that the clean core traps, in the dipole's cell, with a search for lower electronic states, in our DFT code (576 atoms): 28 s on one H200.", "dielectric-dependent r²SCAN hybrid single point of the defect in the dipole's cell, with a search for lower electronic states, in our DFT code (576 atoms): 74 s on one H100.", "dielectric-dependent r²SCAN hybrid single point of the host alone in the dipole's cell, with a search for lower electronic states, in our DFT code (576 atoms): 38 s on one H200.", "r²SCAN relaxation of the host alone in the perfect supercell, with a search for lower electronic states, in our DFT code (576 atoms): 245 s on 16 vCPUs (AMD EPYC).", "r²SCAN relaxation of the defect in the perfect supercell, with a search for lower electronic states, in our DFT code, 4 runs (576 atoms): 28 to 46 s each on one H100.", "HSE06 single point of the defect in the perfect supercell, with a search for lower electronic states, in our DFT code, 3 runs (576 atoms): 37 to 75 s each on one H100.", "HSE06 single point of the host alone in the perfect supercell, with a search for lower electronic states, in our DFT code (576 atoms): 29 s on one H200.", "dielectric-dependent r²SCAN hybrid single point of the defect in the perfect supercell, with a search for lower electronic states, in our DFT code (576 atoms): 49 s on one H100.", "dielectric-dependent r²SCAN hybrid single point of the host alone in the perfect supercell, with a search for lower electronic states, in our DFT code (576 atoms): 36 s on one H200."]}